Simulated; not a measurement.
{"formula": "K2CuNbS4", "space_group": "Fddd", "property": "relaxed structure and ground state", "method": {"name": "PBE", "program": "dft", "in_general": "The crystal is relaxed with density functional theory in a plane-wave PAW code, using PBE, a GGA functional, with spin. DFT starts from a learned potential's guess (PET-MAD or PET-OMat) where that lies near the starting structure, and from the starting structure too where the guess goes far. A few collinear magnetic orders are tried wherever a moment survives, and the relaxation keeps the starting symmetry unless such an order lowers it. All this is at 0 K, for perfectly ordered crystals, without zero-point energy, spin–orbit coupling, a Hubbard U or long-range dispersion forces."}, "structure": {"origin_choice": 2, "cell": {"a": 5.575, "b": 13.413, "c": 23.555}, "sites": [["K", "16g", 0.125, 0.125, 0.4468], ["Cu", "8a", 0.125, 0.125, 0.125], ["Nb", "8b", 0.125, 0.125, 0.625], ["S", "32h", 0.1181, 0.276, 0.93]], "relaxed_in": "PBE", "starting_structure": "a measured one from the Crystallography Open Database", "before_relaxation": {"space_group": "Fddd", "origin_choice": 2, "cell": {"a": 5.585, "b": 13.132, "c": 23.126}, "sites": [["K", "16g", 0.125, 0.125, 0.4465], ["Cu", "8a", 0.125, 0.125, 0.125], ["Nb", "8b", 0.125, 0.125, 0.625], ["S", "32h", 0.1139, 0.274, 0.931]]}}, "values": {"volume_Å3_per_atom": 27.52, "density_g_per_cm3": 2.74, "formation_energy_eV_per_atom": -1.079, "band_gap_eV": 1.98, "least_direct_gap_eV": 2.17, "magnetic_order": "none"}, "measured": ["Measured at an unlisted temperature: a = 5.585 Å, b = 13.132 Å and c = 23.126 Å (Zeitschrift für Kristallographie 211, 931, 1996; COD 8103944). The relaxed volume is 3.9% larger. In the measured cell, the relaxed fractional coordinates put every atom within 0.05 Å of its measured place."], "notes_on_the_results": {"notes": ["Relaxed K₂CuNbS₄: space group Fddd, 16 atoms in the primitive cell, 27.52 Å³ per atom, 2.74 g/cm³", "Neighbours: K has 8 S at 3.44 to 3.61 Å. Cu has 4 S at 2.34 Å and 2 Nb at 2.79 Å [CuS₄ tetrahedron, angles 105 to 113°]. Nb has 4 S at 2.30 Å and 2 Cu at 2.79 Å [NbS₄ tetrahedron]. S has 1 Nb at 2.30 Å, 1 Cu at 2.34 Å (Nb–S–Cu 74°) and 4 K at 3.44 to 3.61 Å.", "Formation energy: −1.079 eV per atom, from bcc K (space group Im-3m), fcc Cu (space group Fm-3m), bcc Nb (space group Im-3m) and orthorhombic S₈ (space group Fddd).", "Magnetism: no moments survive from a start with parallel spins.", "Band gap (PBE): 1.98 eV, indirect, from a point near k = (0.48, 0, 0) to the zone-boundary point k = (0, 0, 1). The least direct gap is 2.17 eV, at a point near k = (0.46, 0, 0). Here k is in the reciprocal axes of the conventional cell."]}, "run_times": {"this_calculation": ["PBE single point, 2 runs (16 atoms): 28 s (120 k-points) and 33 s (20 k-points, spin-polarised) on 4 vCPUs (Intel Xeon).", "PBE relaxation (16 atoms, 20 k-points, 6 steps): 33 s on 4 vCPUs (Intel Xeon).", "PBE single point with band energies (16 atoms, 20 k-points, bands at 64 k-points): 15 s on 16 vCPUs (Intel Xeon).", "PBE single point with band energies (16 atoms, 20 k-points, bands at 24 k-points): 18 s on 4 vCPUs (Intel Xeon).", "Together these used 11 vCPU-minutes."]}}